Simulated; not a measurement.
{"formula": "RaAl2Cl8", "space_group": "P2/c", "property": "electric field gradients and quadrupole couplings", "method": {"name": "r²SCAN+rVV10", "program": "dft", "known_error": "In our tests on 74 crystals, 83 quadrupole couplings of various elements lay typically 10% from the measured ones, and within 25% four times in five, though small ones can be far off."}, "notes": ["The gradients are for atoms at rest. Vzz is the tensor's principal value of largest size. A coupling is the size of eQVzz/h, for the isotope's tabulated quadrupole moment Q (Stone, IAEA, INDC(NDS)-0833, 2021). A site's number counts its element's sites in the structure's order.", "We haven't compared a gradient at Ra with measurement, so the known error doesn't cover it.", "The values leave out spin–orbit coupling.", "The remaining notes are on the crystal's structure and ground state.", "Nearly all the compounds of Ra from which the hull is built are copies of like elements' compounds, so a missing competing phase is likelier than usual.", "The gap of a halide in r²SCAN+rVV10 is typically 25 to 35% too narrow, by our tests."], "caution": "The crystal's structure or ground state is in some doubt; see the notes after the results.", "structure": {"cell": {"a": 8.011, "b": 6.995, "c": 12.293, "beta": 104.15}, "sites": [["Ra", "2e", 0, 0.1463, 0.25], ["Al", "4g", 0.2279, 0.2892, 0.954], ["Cl", "4g", 0.0458, 0.2318, 0.5981], ["Cl", "4g", 0.282, 0.4277, 0.4059], ["Cl", "4g", 0.3054, 0.2639, 0.1328], ["Cl", "4g", 0.3516, 0.0838, 0.8712]], "relaxed_in": "r²SCAN+rVV10", "starting_structure": "a guess, made by putting other elements into another crystal's structure, with its cell estimated from like compounds, by learned potentials and a fit to DFT's volumes"}, "values": {"sites": {"Ra": {"Vzz_1e21_V_per_m2": -14.7, "asymmetry": 0.63}, "Al": {"Vzz_1e21_V_per_m2": 0.68, "asymmetry": 0.57, "isotope": "27Al", "quadrupole_coupling_size_MHz": 2.4, "highest_NQR_line_MHz": 0.681}, "Cl1": {"Vzz_1e21_V_per_m2": 9.72, "asymmetry": 0.19, "Vzz_axis": "towards a neighbouring Al", "isotope": "35Cl", "quadrupole_coupling_size_MHz": 19.2, "highest_NQR_line_MHz": 9.66}, "Cl2": {"Vzz_1e21_V_per_m2": 11.7, "asymmetry": 0.34, "Vzz_axis": "towards a neighbouring Al", "isotope": "35Cl", "quadrupole_coupling_size_MHz": 23.2, "highest_NQR_line_MHz": 11.8}, "Cl3": {"Vzz_1e21_V_per_m2": 11.5, "asymmetry": 0.25, "Vzz_axis": "towards a neighbouring Al", "isotope": "35Cl", "quadrupole_coupling_size_MHz": 22.7, "highest_NQR_line_MHz": 11.4}, "Cl4": {"Vzz_1e21_V_per_m2": 11.1, "asymmetry": 0.36, "Vzz_axis": "towards a neighbouring Al", "isotope": "35Cl", "quadrupole_coupling_size_MHz": 21.9, "highest_NQR_line_MHz": 11.2}}}, "ground_state": {"method": "r²SCAN+rVV10", "program": "dft", "energy_above_hull_meV_per_atom": 0, "magnetic_order": "none"}, "notes_on_the_results": {"notes": ["By Löwdin's projections, Cl2's p orbital along the axis of Vzz holds 1.68 electrons, and the two across it 1.89 each on average; Cl3's p orbital along the axis of Vzz holds 1.68 electrons, and the two across it 1.88 each on average; Cl4's p orbital along the axis of Vzz holds 1.69 electrons, and the two across it 1.88 each on average. These counts move charge from anions to cations, so they compare only between sites with like neighbours, and to about 0.03 electron. In our tests such counts followed large changes of a gradient, but not always those of about 10%.", "The remaining notes are on the crystal's structure and ground state.", "The crystal's relaxation moved far from the starting structure."]}, "run_times": {"this_property": ["r²SCAN+rVV10 single point with electric field gradients (22 atoms, 60 k-points): 20 s on 16 vCPUs (AMD EPYC).", "r²SCAN+rVV10 single point (22 atoms, 60 k-points): 16 s on 16 vCPUs (AMD EPYC).", "Together these used 9.6 vCPU-minutes."]}}